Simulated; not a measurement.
{"formula": "BaLaGaO4", "space_group": "P2_12_12_1", "property": "infrared spectrum", "method": {"name": "r²SCAN, from the harmonic vibrations at Γ and the Born charges", "program": "dft", "known_error": "In our tests of r²SCAN on 200 measured infrared and Raman lines of 41 crystals, half of the frequencies were within 1.6% and nine in ten within 7%, soft ones worst, but no intensity was compared with a measurement."}, "notes": ["By symmetry, the optical modes are 21A, seen in Raman spectra alone; and 20B1 + 20B2 + 20B3, seen in both Raman and infrared spectra.", "Only a few kinds of bond are examined in naming a mode's motion, so it may also stretch others.", "The lines are at their harmonic, transverse frequencies. Stability away from Γ wasn't calculated. Intensities are areas, averaged over directions and for a mole of the formula as it's written. A relative one has the largest as 100, and is null where symmetry forbids the line. Brackets give the direction of the field that is absorbed. Only the main shares of the kinetic energy are given.", "The remaining notes are on the crystal's structure and ground state.", "The gap in r²SCAN is typically 20 to 30% too narrow, by our tests."], "caution": "Some of these results are doubtful; see the notes after them.", "values": {"infrared_active_lines": 60, "strongest_line_cm-1": 292, "its_intensity_km_per_mol": 386, "total_intensity_km_per_mol": 5291, "highest_polar_longitudinal_frequency_cm-1": 703, "lines": [{"frequency_cm-1": 56, "symmetry": "A", "relative_intensity": null, "raman_active": true, "kinetic_energy": "Ba 74%, O 18%"}, {"frequency_cm-1": 68, "symmetry": "B3 (∥ a)", "relative_intensity": 4, "raman_active": true, "kinetic_energy": "Ba 79%"}, {"frequency_cm-1": 69, "symmetry": "B1 (∥ c)", "relative_intensity": 1, "raman_active": true, "kinetic_energy": "Ba 75%, La 19%"}, {"frequency_cm-1": 73, "symmetry": "B1 (∥ c)", "relative_intensity": 0, "raman_active": true, "kinetic_energy": "Ba 59%, Ga 17%"}, {"frequency_cm-1": 75, "symmetry": "A", "relative_intensity": null, "raman_active": true, "kinetic_energy": "Ba 63%, La 24%"}, {"frequency_cm-1": 79, "symmetry": "B2 (∥ b)", "relative_intensity": 5, "raman_active": true, "kinetic_energy": "Ba 71%, O 21%"}, {"frequency_cm-1": 82, "symmetry": "B2 (∥ b)", "relative_intensity": 5, "raman_active": true, "kinetic_energy": "Ba 56%, La 30%"}, {"frequency_cm-1": 84, "symmetry": "A", "relative_intensity": null, "raman_active": true, "kinetic_energy": "Ba 61%, La 30%"}, {"frequency_cm-1": 88, "symmetry": "B3 (∥ a)", "relative_intensity": 1, "raman_active": true, "kinetic_energy": "Ba 81%"}, {"frequency_cm-1": 97, "symmetry": "B1 (∥ c)", "relative_intensity": 0, "raman_active": true, "kinetic_energy": "Ba 30%, Ga 27%, La 23%"}, {"frequency_cm-1": 98, "symmetry": "B3 (∥ a)", "relative_intensity": 33, "raman_active": true, "kinetic_energy": "Ba 60%, O 20%"}, {"frequency_cm-1": 99, "symmetry": "A", "relative_intensity": null, "raman_active": true, "kinetic_energy": "Ba 53%, La 40%"}, {"frequency_cm-1": 99, "symmetry": "B2 (∥ b)", "relative_intensity": 1, "raman_active": true, "kinetic_energy": "O 64%, Ba 22%", "motion": "turns GaO₄ groups"}, {"frequency_cm-1": 109, "symmetry": "A", "relative_intensity": null, "raman_active": true, "kinetic_energy": "La 62%, O 22%"}, {"frequency_cm-1": 111, "symmetry": "B2 (∥ b)", "relative_intensity": 1, "raman_active": true, "kinetic_energy": "Ba 62%, La 29%"}, {"frequency_cm-1": 112, "symmetry": "A", "relative_intensity": null, "raman_active": true, "kinetic_energy": "La 60%, Ga 24%"}, {"frequency_cm-1": 113, "symmetry": "B1 (∥ c)", "relative_intensity": 30, "raman_active": true, "kinetic_energy": "Ba 65%"}, {"frequency_cm-1": 119, "symmetry": "B2 (∥ b)", "relative_intensity": 4, "raman_active": true, "kinetic_energy": "La 80%"}, {"frequency_cm-1": 125, "symmetry": "B3 (∥ a)", "relative_intensity": 3, "raman_active": true, "kinetic_energy": "La 62%, O 20%, Ga 17%"}, {"frequency_cm-1": 125, "symmetry": "A", "relative_intensity": null, "raman_active": true, "kinetic_energy": "O 57%, La 30%"}, {"frequency_cm-1": 131, "symmetry": "B2 (∥ b)", "relative_intensity": 7, "raman_active": true, "kinetic_energy": "La 81%"}, {"frequency_cm-1": 144, "symmetry": "B3 (∥ a)", "relative_intensity": 2, "raman_active": true, "kinetic_energy": "O 89%", "motion": "turns GaO₄ groups"}, {"frequency_cm-1": 144, "symmetry": "B2 (∥ b)", "relative_intensity": 35, "raman_active": true, "kinetic_energy": "O 45%, Ga 21%, La 17%"}, {"frequency_cm-1": 145, "symmetry": "A", "relative_intensity": null, "raman_active": true, "kinetic_energy": "O 58%, Ga 28%", "motion": "shifts GaO₄ groups"}, {"frequency_cm-1": 147, "symmetry": "B1 (∥ c)", "relative_intensity": 0, "raman_active": true, "kinetic_energy": "O 29%, Ga 29%, La 29%"}, {"frequency_cm-1": 155, "symmetry": "B3 (∥ a)", "relative_intensity": 2, "raman_active": true, "kinetic_energy": "La 58%, O 29%"}, {"frequency_cm-1": 157, "symmetry": "B2 (∥ b)", "relative_intensity": 86, "raman_active": true, "kinetic_energy": "Ga 39%, O 34%, Ba 21%", "motion": "shifts GaO₄ groups"}, {"frequency_cm-1": 162, "symmetry": "B1 (∥ c)", "relative_intensity": 3, "raman_active": true, "kinetic_energy": "O 72%, La 22%", "motion": "turns GaO₄ groups"}, {"frequency_cm-1": 171, "symmetry": "B3 (∥ a)", "relative_intensity": 0, "raman_active": true, "kinetic_energy": "O 72%", "motion": "turns GaO₄ groups"}, {"frequency_cm-1": 172, "symmetry": "A", "relative_intensity": null, "raman_active": true, "kinetic_energy": "O 64%, Ga 28%"}, {"frequency_cm-1": 173, "symmetry": "B1 (∥ c)", "relative_intensity": 50, "raman_active": true, "kinetic_energy": "O 44%, La 33%, Ga 22%"}, {"frequency_cm-1": 183, "symmetry": "A", "relative_intensity": null, "raman_active": true, "kinetic_energy": "O 63%, La 20%, Ga 15%"}, {"frequency_cm-1": 185, "symmetry": "B3 (∥ a)", "relative_intensity": 42, "raman_active": true, "kinetic_energy": "O 43%, Ga 37%, La 18%"}, {"frequency_cm-1": 185, "symmetry": "B1 (∥ c)", "relative_intensity": 56, "raman_active": true, "kinetic_energy": "O 58%, La 30%", "motion": "stretches La–O"}, {"frequency_cm-1": 193, "symmetry": "B1 (∥ c)", "relative_intensity": 21, "raman_active": true, "kinetic_energy": "O 61%, La 30%"}, {"frequency_cm-1": 193, "symmetry": "A", "relative_intensity": null, "raman_active": true, "kinetic_energy": "Ga 37%, O 36%, Ba 17%", "motion": "shifts GaO₄ groups"}, {"frequency_cm-1": 197, "symmetry": "B2 (∥ b)", "relative_intensity": 5, "raman_active": true, "kinetic_energy": "Ga 66%, O 27%", "motion": "shifts GaO₄ groups"}, {"frequency_cm-1": 200, "symmetry": "B3 (∥ a)", "relative_intensity": 60, "raman_active": true, "kinetic_energy": "La 38%, Ga 37%, O 21%"}, {"frequency_cm-1": 212, "symmetry": "B3 (∥ a)", "relative_intensity": 2, "raman_active": true, "kinetic_energy": "O 46%, Ga 39%"}, {"frequency_cm-1": 212, "symmetry": "B1 (∥ c)", "relative_intensity": 16, "raman_active": true, "kinetic_energy": "O 45%, La 31%"}, {"frequency_cm-1": 216, "symmetry": "B3 (∥ a)", "relative_intensity": 6, "raman_active": true, "kinetic_energy": "O 59%, La 35%"}, {"frequency_cm-1": 227, "symmetry": "B2 (∥ b)", "relative_intensity": 1, "raman_active": true, "kinetic_energy": "O 81%, Ga 16%", "motion": "turns GaO₄ groups"}, {"frequency_cm-1": 229, "symmetry": "B1 (∥ c)", "relative_intensity": 1, "raman_active": true, "kinetic_energy": "O 73%, Ga 16%", "motion": "turns GaO₄ groups"}, {"frequency_cm-1": 232, "symmetry": "A", "relative_intensity": null, "raman_active": true, "kinetic_energy": "O 82%", "motion": "turns GaO₄ groups"}, {"frequency_cm-1": 242, "symmetry": "A", "relative_intensity": null, "raman_active": true, "kinetic_energy": "O 84%", "motion": "bends GaO₄ groups"}, {"frequency_cm-1": 246, "symmetry": "B2 (∥ b)", "relative_intensity": 2, "raman_active": true, "kinetic_energy": "O 85%", "motion": "turns GaO₄ groups"}, {"frequency_cm-1": 253, "symmetry": "B3 (∥ a)", "relative_intensity": 2, "raman_active": true, "kinetic_energy": "O 88%", "motion": "bends GaO₄ groups"}, {"frequency_cm-1": 270, "symmetry": "B2 (∥ b)", "relative_intensity": 59, "raman_active": true, "kinetic_energy": "O 68%, Ga 30%", "motion": "bends GaO₄ groups"}, {"frequency_cm-1": 271, "symmetry": "A", "relative_intensity": null, "raman_active": true, "kinetic_energy": "O 81%, Ga 17%", "motion": "bends GaO₄ groups"}, {"frequency_cm-1": 281, "symmetry": "B1 (∥ c)", "relative_intensity": 4, "raman_active": true, "kinetic_energy": "O 77%", "motion": "bends GaO₄ groups"}, {"frequency_cm-1": 292, "symmetry": "B3 (∥ a)", "relative_intensity": 100, "raman_active": true, "kinetic_energy": "O 60%, Ga 39%", "motion": "bends GaO₄ groups"}, {"frequency_cm-1": 293, "symmetry": "B2 (∥ b)", "relative_intensity": 85, "raman_active": true, "kinetic_energy": "O 85%", "motion": "bends GaO₄ groups"}, {"frequency_cm-1": 297, "symmetry": "B1 (∥ c)", "relative_intensity": 48, "raman_active": true, "kinetic_energy": "O 69%, Ga 30%", "motion": "bends GaO₄ groups"}, {"frequency_cm-1": 311, "symmetry": "A", "relative_intensity": null, "raman_active": true, "kinetic_energy": "O 91%", "motion": "bends GaO₄ groups"}, {"frequency_cm-1": 314, "symmetry": "B2 (∥ b)", "relative_intensity": 20, "raman_active": true, "kinetic_energy": "O 86%", "motion": "bends GaO₄ groups"}, {"frequency_cm-1": 317, "symmetry": "B1 (∥ c)", "relative_intensity": 63, "raman_active": true, "kinetic_energy": "O 67%, Ga 31%", "motion": "bends GaO₄ groups"}, {"frequency_cm-1": 327, "symmetry": "A", "relative_intensity": null, "raman_active": true, "kinetic_energy": "O 79%, Ga 20%", "motion": "bends GaO₄ groups"}, {"frequency_cm-1": 332, "symmetry": "B3 (∥ a)", "relative_intensity": 19, "raman_active": true, "kinetic_energy": "O 87%", "motion": "bends GaO₄ groups"}, {"frequency_cm-1": 360, "symmetry": "B1 (∥ c)", "relative_intensity": 0, "raman_active": true, "kinetic_energy": "O 90%", "motion": "bends GaO₄ groups"}, {"frequency_cm-1": 361, "symmetry": "A", "relative_intensity": null, "raman_active": true, "kinetic_energy": "O 76%, Ga 20%", "motion": "bends GaO₄ groups"}, {"frequency_cm-1": 372, "symmetry": "B3 (∥ a)", "relative_intensity": 3, "raman_active": true, "kinetic_energy": "O 86%", "motion": "bends GaO₄ groups"}, {"frequency_cm-1": 390, "symmetry": "B2 (∥ b)", "relative_intensity": 3, "raman_active": true, "kinetic_energy": "O 89%", "motion": "bends GaO₄ groups"}, {"frequency_cm-1": 392, "symmetry": "B3 (∥ a)", "relative_intensity": 7, "raman_active": true, "kinetic_energy": "O 91%", "motion": "bends GaO₄ groups"}, {"frequency_cm-1": 409, "symmetry": "B2 (∥ b)", "relative_intensity": 6, "raman_active": true, "kinetic_energy": "O 96%", "motion": "bends GaO₄ groups"}, {"frequency_cm-1": 414, "symmetry": "B1 (∥ c)", "relative_intensity": 43, "raman_active": true, "kinetic_energy": "O 88%", "motion": "bends GaO₄ groups"}, {"frequency_cm-1": 552, "symmetry": "A", "relative_intensity": null, "raman_active": true, "kinetic_energy": "O 88%", "motion": "stretches Ga–O antisymmetrically"}, {"frequency_cm-1": 554, "symmetry": "B1 (∥ c)", "relative_intensity": 17, "raman_active": true, "kinetic_energy": "O 90%", "motion": "stretches Ga–O antisymmetrically"}, {"frequency_cm-1": 560, "symmetry": "B3 (∥ a)", "relative_intensity": 94, "raman_active": true, "kinetic_energy": "O 90%", "motion": "stretches Ga–O antisymmetrically"}, {"frequency_cm-1": 561, "symmetry": "B2 (∥ b)", "relative_intensity": 66, "raman_active": true, "kinetic_energy": "O 92%", "motion": "stretches Ga–O antisymmetrically"}, {"frequency_cm-1": 573, "symmetry": "A", "relative_intensity": null, "raman_active": true, "kinetic_energy": "O 86%", "motion": "stretches Ga–O antisymmetrically"}, {"frequency_cm-1": 593, "symmetry": "B3 (∥ a)", "relative_intensity": 14, "raman_active": true, "kinetic_energy": "O 87%", "motion": "stretches Ga–O antisymmetrically"}, {"frequency_cm-1": 602, "symmetry": "B2 (∥ b)", "relative_intensity": 58, "raman_active": true, "kinetic_energy": "O 84%, Ga 16%", "motion": "stretches Ga–O antisymmetrically"}, {"frequency_cm-1": 610, "symmetry": "B1 (∥ c)", "relative_intensity": 17, "raman_active": true, "kinetic_energy": "O 87%", "motion": "stretches Ga–O antisymmetrically"}, {"frequency_cm-1": 617, "symmetry": "A", "relative_intensity": null, "raman_active": true, "kinetic_energy": "O 84%, Ga 16%", "motion": "stretches Ga–O antisymmetrically"}, {"frequency_cm-1": 622, "symmetry": "B1 (∥ c)", "relative_intensity": 91, "raman_active": true, "kinetic_energy": "O 87%", "motion": "stretches Ga–O antisymmetrically"}, {"frequency_cm-1": 624, "symmetry": "B3 (∥ a)", "relative_intensity": 54, "raman_active": true, "kinetic_energy": "O 84%, Ga 16%", "motion": "stretches Ga–O antisymmetrically"}, {"frequency_cm-1": 663, "symmetry": "B2 (∥ b)", "relative_intensity": 2, "raman_active": true, "kinetic_energy": "O 90%", "motion": "stretches Ga–O"}, {"frequency_cm-1": 686, "symmetry": "A", "relative_intensity": null, "raman_active": true, "kinetic_energy": "O 99%", "motion": "stretches Ga–O symmetrically"}, {"frequency_cm-1": 686, "symmetry": "B1 (∥ c)", "relative_intensity": 3, "raman_active": true, "kinetic_energy": "O 99%", "motion": "stretches Ga–O symmetrically"}, {"frequency_cm-1": 691, "symmetry": "B2 (∥ b)", "relative_intensity": 2, "raman_active": true, "kinetic_energy": "O 95%", "motion": "stretches Ga–O"}, {"frequency_cm-1": 699, "symmetry": "B3 (∥ a)", "relative_intensity": 3, "raman_active": true, "kinetic_energy": "O 97%", "motion": "stretches Ga–O"}]}, "structure": {"cell": {"a": 5.913, "b": 7.264, "c": 10.011}, "sites": [["Ba", "4a", 0.0096, 0.0812, 0.4206], ["La", "4a", 0.0146, 0.2469, 0.7997], ["Ga", "4a", 0.0143, 0.5317, 0.4158], ["O", "4a", 0.0016, 0.4007, 0.5746], ["O", "4a", 0.1474, 0.7516, 0.4633], ["O", "4a", 0.2416, 0.4421, 0.3044], ["O", "4a", 0.2456, 0.9879, 0.1808]], "relaxed_in": "r²SCAN", "starting_structure": "a measured one from the Crystallography Open Database"}, "ground_state": {"method": "r²SCAN", "program": "dft", "energy_above_hull_meV_per_atom": 0, "magnetic_order": "none"}, "notes_on_the_results": {"notes": ["The second strongest line, at 560 cm⁻¹, is 94% as strong as the strongest, so a small error could make them change places.", "The Born charges, as means over directions and each element's atoms, are 2.72 for Ba, 4.17 for La, 2.76 for Ga and −2.41 for O. A line's dipole needn't follow from the mean Born charges, since their principal values run from −3.32 to −1.74 for O."]}, "run_times": {"this_property": ["r²SCAN DFPT Γ-point phonons, permittivity and Born charges with their ground state (28 atoms, 24 k-points, further k-points of its own for the field's response): 3.9 min on 16 vCPUs (Intel Xeon)."]}}